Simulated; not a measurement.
{"formula": "Ti2MnNiRh2Al2", "space_group": "P-4m2", "property": "plasma frequency and Fermi velocity", "method": {"name": "r²SCAN", "program": "The DFT code and BoltzTraP2 26.3.1", "known_error": "In our tests on 28 metals, its plasma frequencies missed the measured ones by 13% in the median and were mostly too high, most of all in the magnets Fe and FeSn, at 1.7 and 2.6 times the measured."}, "notes": ["BoltzTraP2 interpolated the bands from 189 irreducible k-points. The sums over the Fermi surface are at 300 K, without spin–orbit coupling. The plasma frequency is Drude's, unscreened. All electrons are taken to have one mean free path λ, which isn't calculated. Correlations that make electrons heavier are left out.", "These are the figures of the magnetic order that is given, and can change much with that order."], "caution": "The crystal's structure or ground state is in some doubt; see the notes after the results.", "values": {"plasma_frequency_eV": 3.23, "rms_fermi_velocity_1e5_m_per_s": 3.87, "resistivity_times_mean_free_path_1e-16_ohm_m2": 19.2, "lowest_plasma_frequency_eV": 3.07, "highest_plasma_frequency_eV": 3.53, "resistivity_times_mean_free_path_along_best_axis_1e-16_ohm_m2": 16.0, "resistivity_times_mean_free_path_along_worst_axis_1e-16_ohm_m2": 21.3, "spin_polarisation_of_current_percent": 11}, "structure": {"cell": {"a": 4.195, "c": 6.02}, "sites": [["Ti", "2g", 0, 0.5, 0.2412], ["Mn", "1a", 0, 0, 0], ["Ni", "1c", 0.5, 0.5, 0.5], ["Rh", "1b", 0.5, 0.5, 0], ["Rh", "1d", 0, 0, 0.5], ["Al", "2g", 0, 0.5, 0.7517]], "relaxed_in": "r²SCAN", "starting_structure": "a calculated one from the Open Quantum Materials Database"}, "ground_state": {"method": "r²SCAN", "program": "dft", "energy_above_hull_meV_per_atom": 0, "magnetic_order": "ferrimagnetic", "kind_of_order_is_decided_in_this_method": false}, "notes_on_the_results": {"notes": ["The plasma frequency is 3.07 eV in the ab plane and 3.53 along c, with a root mean square of 3.23.", "The resistivity times λ is 21.3 × 10⁻¹⁶ Ω m² in the ab plane and 16.0 along c, with a harmonic mean of 19.2.", "The mean plasma frequency is 2.41 eV for the majority spin and 2.15 eV for the minority spin, which add in squares. In these sums the two spins have 0.17 and 0.19 states per eV and atom, with root-mean-square velocities of 4.17 and 3.56 × 10⁵ m/s. With one relaxation time, the current's spin polarisation is 11%, in favour of the majority spin.", "The remaining notes are on the crystal's structure and ground state.", "DFT often gives a metal weak moments that the real one lacks, so this one's may not be real."]}, "run_times": {"this_property": ["r²SCAN single point with band energies, 3 runs (8 atoms, 810 k-points, spin-polarised): from 23 s (bands at 75 k-points) to 35 s (bands at 320 k-points) on 16 vCPUs (AMD EPYC), summing to 81 s.", "BoltzTraP2, band interpolation and Boltzmann transport, 2 runs (8 atoms, 11 bands): 5 s (75 irreducible k-points) and 5 s (189 irreducible k-points) on 4 vCPUs (AMD EPYC).", "Together these used 22 vCPU-minutes."]}}